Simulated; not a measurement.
{"formula": "Cu2ZrSn", "space_group": "P6_3/mmc", "property": "pair of antisites", "of": {"defect": "Cu and Sn on each other's sites", "charge": 0}, "method": {"name": "r²SCAN supercell, relaxed in a fixed cell", "program": "dft", "known_error": "It wasn't checked against measurement; in our tests larger cells changed it by up to 0.52 eV, and may change it by more where the two atoms aren't neighbours or leave their sites."}, "notes": ["Two nearby atoms of unlike elements, from among Cu, Sn and Zr, were exchanged in a supercell of 56 atoms that repeats every 9.5 Å, and all atoms were relaxed in the fixed cell.", "The values leave out spin–orbit coupling."], "values": {"energy_to_exchange_two_nearby_atoms_eV": 1.95}, "structure": {"cell": {"a": 4.294, "c": 8.432}, "sites": [["Cu", "4f", "1/3", "2/3", 0.6029], ["Zr", "2c", "1/3", "2/3", 0.25], ["Sn", "2a", 0, 0, 0]], "relaxed_in": "r²SCAN", "starting_structure": "a calculated one from the Alexandria database"}, "ground_state": {"method": "r²SCAN", "program": "dft", "energy_above_hull_meV_per_atom": 15, "magnetic_order": "none"}, "notes_on_the_results": {"notes": ["The cheapest pair that stays exchanged is Cu–Sn (2.63 Å), whose exchange takes 1.95 eV.", "The mean distance to the atoms that were nearest to each site goes from 2.67 to 2.84 Å with Sn on Cu's site (2 Cu, 3 Zr and 2 Sn, which end at 2.50 to 3.16 Å) and from 2.63 to 2.49 Å with Cu on Sn's site (1 Sn and 5 Cu, which end at 2.37 to 2.55 Å). Those atoms are each site's nearest before the swap, and needn't be so afterwards.", "A learned potential (PET-OMat) gave DFT its first guess, and found no other low minimum by pushing the atoms around this pair, leaving aside any in which it goes back. Cu–Zr (2.77 Å) doesn't count, since on relaxing one of the two atoms goes back to its own site. But the exchange of Cu–Zr (2.77 Å) then leaves another defect, with an atom of Cu 2.7 Å from the nearest Cu site. That takes only about 0.9 eV, on the relaxation's k-points and with no further check, so the crystal may disorder more easily than its swap suggests. Further pairs were relaxed only with that potential, which puts Sn–Zr (3.25 Å) and Cu–Zr (2.98 Å) higher, though it can misrank them."]}, "run_times": {"this_property": ["The learned potential PET-OMat, relaxations of a supercell with an antisite pair (56 atoms, 4 defect positions): 35 s on 16 vCPUs (AMD EPYC).", "r²SCAN relaxation in a fixed cell, 3 runs (56 atoms, 3×3×3 k-mesh): from 2.3 min (5 steps) to 8.0 min (17 steps) on 16 vCPUs (Intel Xeon), summing to 13 min.", "r²SCAN single point, 6 runs: from 30 s (8 atoms, 1,050 k-points) to 7.3 min (56 atoms, 3×3×3 k-mesh, spin-polarised) on 16 vCPUs, summing to 24 min.", "r²SCAN single point (8 atoms, 189 k-points): 30 s on 4 vCPUs (AMD EPYC).", "Together these used 9.9 vCPU-hours.", "Its runs, timed or not, include those on the perfect crystal."]}}